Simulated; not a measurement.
{"what": "the C 1s XPS line, atom by atom", "series": ["the C 1s line in this stack, by the atom's bonds and depth, with typical atoms of the commonest and the most unlike bondings", "the C 1s line of C in each bonding at an interface, from that of the 4H-SiC there, by the stack"], "stack": "SiO₂ on 4H-SiC(1-100)", "model": "The clean cell has 265 atoms and is 12.3 × 10.1 Å in the plane. It repeats 13 Å of 4H-SiC and 12 Å of amorphous SiO₂, with no vacuum. In the plane the 4H-SiC has r²SCAN's lattice constant (a = 3.078 Å). The film is one small, fully bonded network of about 2.2 g/cm³, which stands in for the glass. Interface 1 has seven Si–O, four C–Si and three C–O bonds to the film. Interface 2 has seven Si–O, five C–Si and two C–O bonds to the film. The cell is one of 48 networks that were annealed by switching bonds under a model of springs, with four H atoms on chosen sorts of site. The learned potential PET-MAD relaxed the lowest, and r²SCAN chose among eight for a low energy, a clean gap, a small field in the channel and a usual density. The cell was aged until 47 anneals and pushes with PET-MAD proposed nothing that r²SCAN put 0.01 eV lower. r²SCAN then relaxed its atoms and its period. A real interface has many local structures, and this is only one.", "method": "XPS binding energies by ΔSCF in VASP 6.6.1, with plane waves to 420 eV and PAW potentials, in the screened hybrid HSE06, the meta-GGA r²SCAN and the GGA PBEsol, each self-consistent. A binding energy is the total energy with one core electron taken from one atom, less the ground state's, with the atoms held. The valence electrons relax about the hole. The hole is spherical and has no spin, and the other core electrons are frozen, so there are no multiplets, spin–orbit splittings, satellites or widths. The structures were relaxed beforehand in our DFT code's HSE06. The runs have the one k-point (¼, ¼, ¼). The electron leaves the cell, and the hole's periodic images are removed by this study's own solution of Komsa and Pasquarello's model, with the layers' calculated optical permittivities. That leaves a lone hole at its nearest interface, with the thick layer on each side going on for ever, and with any layer of under 8.5 Å between them as it is. No layer has free carriers. The PAW files are C, H, O and Si_GW. VASP's warning from BRMIX comes once, as a charged cell's run starts from neutral atoms' densities, and is harmless there. Where mixing didn't settle, a run went on by direct minimisation, and any error from FEXCP is that first try's.", "known_errors": "Against measurements, this study's HSE06 values (r²SCAN's at metals) were off on average by 0.32 eV (28.4%) in 55 shifts of atoms at interfaces or defects (with the right sign in 50 of the 51 of 0.3 eV or more), 0.33 eV (12.1%) in 16 shifts between layers (with the right sign in 16 of the 16 of 0.3 eV or more) and 0.42 eV (42% of a typical shift of 1 eV) in 38 lines counted from another element's or from a metal's Fermi level. Our marks are 25% with nine right signs in ten for each of the first two groups, and 0.5 eV for the third. By those, the first misses. Without GeO₂'s values, whose miss led us to change Ge's PAW file, the first group was 0.29 eV (26.6%) off, and the first misses. 49 more measured values have no calculated one. A measured peak's assignment to a bonding is itself often inferred, and some were measured on another shell, as Ga's and Ge's 3d. As a test of the frozen core, HSE06's shifts between gas molecules were set against all-electron ΔSCF in PySCF: C 1s was, on average over 6 shifts, 0.09 eV (2%) off, mostly too large. In r²SCAN, a cell of twice the area moved six shifts in three clean stacks by up to 0.04 eV (4% of a shift of 1 eV), and a 4 × 4 mesh of k-points by up to 0.01. A shift between two layers includes this model's interface dipole. Its error can only be judged from the band offsets, which have the functional's own error too.", "conventions": "A shift is positive where the binding energy is higher, and counts from a layer's mean line in the clean stack: C 1s from that of the 4H-SiC. A mean line is that of the layer's regular inner atoms, with their mean initial state and the mean screening of up to three of them. A shift's initial-state part is that of the core's Kohn–Sham level in the ground state, and its final-state part is the rest, which comes from how the hole is screened. Each binding energy is calculated as a difference from the same line in a gas, and put on an absolute scale by the measured C 1s at 290.91 eV in CH₄ (as given in Huang, J. Chem. Theory Comput., 20, 7990, 2024). A shift uses no measured value. The valence edge of 4H-SiC is its bulk's, at the layer's middle in the clean stack, in each functional's own bands, and a crystal's includes spin–orbit coupling. Its distance from this cell's last filled level is our DFT code's, with r²SCAN's for PBEsol. A measurement from the Fermi level is higher by that level's height over the edge. An IAO charge is an atom's charge in our DFT code's intrinsic atomic orbitals, in HSE06, without the hole. Atoms keep their numbers in the clean stack. A depth counts from the plane that divides two layers, which an interface's own atoms can lie on either side of. Both interfaces are 4H-SiC(1-100) under SiO₂.", "mean_lines": [{"line": "C 1s", "layer": "4H-SiC", "inner_atoms": 40, "of_which_a_hole_counts_in_the_mean": 1, "shift_eV": "the zero", "C 1s binding energy from the valence edge of 4H-SiC, eV": {"HSE06": 281.51, "r²SCAN": 281.82, "PBEsol": 282.28}, "standard_deviation_of_their_initial_state_shifts_in_PBEsol_eV": 0.06, "slope_of_the_layer's_initial_state_shifts_along_z_in_PBEsol_eV_per_nm": 0.02, "part of the line that is screening by the other layers, in the continuum model, eV": 0.04}], "atoms_with_a_hole": [{"atom": "C87", "place": "6.4 Å into the 4H-SiC from interface 1", "bonds_angstrom": {"Si60": 1.879, "Si91": 1.88, "Si92": 1.887, "Si85": 1.887}, "iao_charge": -1.06, "C 1s shift, eV": {"HSE06": -0.01, "r²SCAN": -0.01, "PBEsol": -0.01}, "parts_of_PBEsol's_shift_eV": {"initial_state": -0.01, "final_state": 0.0}}, {"atom": "C150", "place": "1.1 Å into the 4H-SiC from interface 1", "bonds_angstrom": {"O210": 1.467, "Si132": 1.869, "Si149": 1.881, "Si135": 1.9}, "iao_charge": -0.58, "C 1s shift, eV": {"HSE06": 1.49, "r²SCAN": 1.51, "PBEsol": 1.46}, "parts_of_PBEsol's_shift_eV": {"initial_state": 1.19, "final_state": 0.27}}, {"atom": "C160", "place": "0.2 Å into the 4H-SiC from interface 1", "bonds_angstrom": {"H161": 1.098, "Si137": 1.872, "Si158": 1.874, "Si149": 1.88}, "iao_charge": -1.03, "C 1s shift, eV": {"HSE06": 0.2, "r²SCAN": 0.25, "PBEsol": 0.18}, "parts_of_PBEsol's_shift_eV": {"initial_state": -0.27, "final_state": 0.45}}, {"atom": "C2", "place": "0.3 Å into the 4H-SiC from interface 2", "bonds_angstrom": {"Si11": 1.88, "Si178": 1.881, "Si1": 1.891, "Si17": 1.892}, "iao_charge": -1.13, "C 1s shift, eV": {"HSE06": 0.25, "r²SCAN": 0.26, "PBEsol": 0.25}, "parts_of_PBEsol's_shift_eV": {"initial_state": 0.0, "final_state": 0.25}}], "agreement_of_the_functionals_on_those_shifts": {"margin": 0.1, "all methods": {"on_each_atom's_sign": {"agree": 3, "disagree": 0, "too_close_to_tell": 1}, "on_each_pair's_order": {"agree": 5, "disagree": 0, "too_close_to_tell": 1}}, "r²SCAN against HSE06": {"on_each_atom's_sign": {"agree": 3, "disagree": 0, "too_close_to_tell": 1}, "on_each_pair's_order": {"agree": 5, "disagree": 0, "too_close_to_tell": 1}, "mean_difference": 0.02, "mean_absolute_difference_as_percent_of_the_mean_size": 4.1, "mean_absolute_difference_in_changes_between_atoms_as_percent_of_their_mean_size": 3.5}, "PBEsol against HSE06": {"on_each_atom's_sign": {"agree": 3, "disagree": 0, "too_close_to_tell": 1}, "on_each_pair's_order": {"agree": 5, "disagree": 0, "too_close_to_tell": 1}, "mean_difference": -0.0125, "mean_absolute_difference_as_percent_of_the_mean_size": 2.6, "mean_absolute_difference_in_changes_between_atoms_as_percent_of_their_mean_size": 2.4}}, "PBEsol's initial-state shifts of all the C atoms, with no hole": [{"layer": "4H-SiC", "bonded_to": "three Si and one H", "atoms": 2, "mean_eV": -0.23, "range_eV": [-0.27, -0.19]}, {"layer": "4H-SiC", "bonded_to": "three Si and one O", "atoms": 5, "mean_eV": 1.21, "range_eV": [1.04, 1.49]}, {"layer": "4H-SiC", "bonded_to": "four Si", "atoms": 73, "mean_eV": -0.02, "range_eV": [-0.24, 0.2]}], "median minutes for one hole on 32 CPUs, with each functional starting from the last one's orbitals": {"PBEsol": 2.8, "r²SCAN": 3.4, "HSE06": 17.9}, "run_times": ["single points of the ground state in VASP, in PBEsol, then r²SCAN, then HSE06 (265 atoms): 2,223 s on 32 vCPUs (AMD EPYC).", "single points with a core hole in VASP, in PBEsol, then r²SCAN, then HSE06, 4 runs (265 atoms): 894 to 1,761 s each on 32 vCPUs (AMD EPYC, Intel Xeon)."]}